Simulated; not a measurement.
{"formula": "ZrZnGa", "space_group": "P6_3/mmc", "property": "Bader charges", "method": {"name": "r²SCAN, with Bader's analysis of the density", "program": "our DFT code", "known_error": "In our tests on over 100 crystals, our DFT code's and VASP's mean charges of an element differed by 0.01 e in the median, and by about 0.3 e at most, in perchlorates, where our DFT code's match a calculation with all the electrons."}, "notes": ["A Bader charge is not an oxidation state: in a salt it's usually smaller, and in an alloy it also counts how the atoms share the space.", "Our own script averages the atoms' charges, and gives any maximum of the density on a bond between two like atoms of a non-metal or metalloid to those atoms.", "Electrons between the atoms, as in an electride, count as an atom's unless the density has a maximum there."], "values": {"mean_charges_e": {"Zr": 1.34, "Zn": -0.52, "Ga": -0.81}, "mean_basin_volumes_Å3": {"Zr": 15.6, "Zn": 16.4, "Ga": 19.2}}, "structure": {"cell": {"a": 4.259, "c": 6.518}, "sites": [["Zr", "2a", 0, 0, 0], ["Zn", "2c", "1/3", "2/3", 0.25], ["Ga", "2d", "1/3", "2/3", 0.75]], "relaxed_in": "r²SCAN", "starting_structure": "a calculated one from the Alexandria database"}, "ground_state": {"method": "r²SCAN", "program": "our DFT code", "energy_above_hull_meV_per_atom": 0, "magnetic_order": "none"}, "run_times": {"this_property": ["Our DFT code, r²SCAN single point with Bader charges (6 atoms, 1,152 k-points): 16 s on 4 vCPUs (AMD EPYC)."]}}